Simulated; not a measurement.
{"formula": "AgCuCdSiS4", "space_group": "I-4", "property": "point defect", "of": {"defect": "Cd vacancy"}, "method": {"name": "HSE06 supercell at one k-point, with the atoms held where r²SCAN left them after a search in PBEsol, and corrected for its size", "program": "VASP 6.6.1, with our DFT code for the band gap and the permittivities, and pydefect 0.10.1 for the correction", "known_error": "This sort of defect wasn't checked systematically, but donors' levels deeper than 0.1 eV were 0.3 eV from measured ones on average, and anion vacancies' 0.5 eV."}, "notes": ["Charges from +2 to −2 were calculated, in a supercell of 48 atoms whose images lie 10.3 Å apart. There, at one mean-value k-point, away from Γ, VASP relaxed 20 defect structures with PBEsol, and then, with r²SCAN, the best at each charge that the defect held. A relaxation stops, often at its first step in the second functional, once it is predicted to gain under 4 meV more in the first or 8 meV in the second, and that gain is counted. One that runs out of steps may have up to 50 meV left. The size correction (after Kumagai and Oba) uses a static permittivity of 8.5 to 9.9 by axis.", "At a charge of 0 or above, the vacancy's holes can bond the anions around it in many ways. So further starting structures brought those anions together, or moved one towards the empty site. The most promising new structures, if any, were also relaxed in r²SCAN, and count where it finds them clearly lower. A still lower one isn't ruled out.", "The remaining notes are on the crystal's structure and ground state.", "r²SCAN puts Cu's and Ag's filled d levels too high, so such a compound's gap is typically 0.6 to 1.1 eV too narrow, and can close."], "caution": "Some of these results are doubtful; see the notes after them.", "structure": {"cell": {"a": 5.555, "c": 10.663}, "sites": [["Ag", "2a", 0, 0, 0], ["Cu", "2b", 0, 0, 0.5], ["Cd", "2c", 0, 0.5, 0.25], ["Si", "2d", 0, 0.5, 0.75], ["S", "8g", 0.1992, 0.2644, 0.6291]], "relaxed_in": "r²SCAN", "starting_structure": "a calculated one from the Open Quantum Materials Database"}, "values": {"host_band_gap_eV": 2.12, "stable_charges": [0, -1, -2], "further_charges_may_be_stable": true, "transition_levels": [{"charges": "0/-1", "above_valence_band_eV": null, "below_conduction_band_eV": null}, {"charges": "-1/-2", "above_valence_band_eV": null, "below_conduction_band_eV": null}]}, "ground_state": {"method": "r²SCAN", "program": "our DFT code", "energy_above_hull_meV_per_atom": 11, "magnetic_order": "none"}, "notes_on_the_results": {"notes": ["VASP then ran HSE06 on five of the defect's structures and on the perfect cell, with the atoms held. Those are the states that were stable in r²SCAN or might become so, and the hybrid hasn't tested any other charge. The valence-band top is the perfect cell's highest level, moved by r²SCAN's step from its k-point to the true top, and the gap of 2.1 eV is HSE06's by our DFT code.", "A carrier is widely spread in the hybrid. In so small a cell its exchange with itself and the size correction then make its level too deep, so that isn't settled. In our tests such acceptors came out 0.15 to 0.35 eV deeper than measured.", "As the Fermi level rises through the gap, the defect's charge goes from 0 to −1, then −2. (0/−1) isn't settled: at a charge of 0, a further hole may well be held like the one before it, but this method can't show by how much. Whatever that state's energy, the charges +1 and −1 cross 0.01 eV above the valence-band top and 2.10 eV below the conduction-band bottom, so the acceptor level is at least that deep. (−1/−2) isn't settled, and came out 0.73 eV above the valence-band top and 1.39 eV below the conduction-band bottom. It isn't known whether the defect can turn positive.", "Counting from the valence-band top, the study from r²SCAN's energies, in the same gap, has (0/−1) at 0.10 eV; (−1/−2) at 0.51 eV.", "At a charge of −2, its 4 nearest S (at first 2.57 Å away) move about 0.1 Å inwards. At a charge of −1, with one unpaired electron and 44% of the atoms' spin on three Cu and two S, its 4 nearest S (at first 2.57 Å away) move about 0.1 Å inwards.", "At a charge of −1 a carrier has a wide orbital, which in so small a cell gains up to 0.13 eV too much by exchange with itself, so it may be bound that much less.", "These further numbers aren't settled. By HSE06's own states, at +2, +1, 0, −1 and −2, (0/−1) lies 0.17 eV inside the valence band. The energy of so spread a hole depends on the cell. At its one k-point, the perfect crystal's highest filled level lies 0.08 eV below the valence-band top, and the hole gains up to 0.13 eV by exchange with itself.", "The study in r²SCAN has these doubts, which the hybrid hasn't tested. With the Fermi level at the conduction-band bottom, Ag on Cd's site and a distant vacancy of Ag together cost 0.7 eV less, so there this vacancy may turn into such a pair."]}, "run_times": {"this_property": ["Our DFT code, r²SCAN single point (8 atoms, 4×4×4 k-mesh): 8 s on 4 vCPUs (AMD EPYC).", "Our DFT code, HSE06 single point with band energies (8 atoms, 5×5×5 k-mesh, bands at 1 k-point): 57 s on 16 vCPUs (AMD EPYC).", "Our DFT code, r²SCAN single point with band energies (8 atoms, 128 k-points, bands at 4 k-points): 10 s on 4 vCPUs (AMD EPYC).", "Our DFT code, r²SCAN DFPT Γ-point phonons, permittivity and Born charges with their ground state (8 atoms, 128 k-points, further k-points of its own for the field's response): 43 s on 16 vCPUs (AMD EPYC).", "pydefect, finite-size charge corrections, 22 runs: 2 to 3 s each on 4 vCPUs (AMD EPYC), summing to 61 s.", "Its runs, timed or not, include those on the perfect crystal, and the semilocal search for the defect's structures."]}}